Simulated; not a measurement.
{"formula": "C12H15BN2", "space_group": "P2_1/m", "property": "effective masses", "method": {"name": "r²SCAN+rVV10 without spin–orbit coupling or phonons, as the bare bands' conductivity masses, averaged over each edge's carriers at 300 K", "program": "The DFT code and BoltzTraP2 26.3.1", "known_error": "We have no test on crystals of molecules, whose masses depend strongly on the functional, and whose real carriers often hop as small polarons."}, "notes": ["A carrier's mass is the harmonic mean over directions.", "The distance to the next band is the least at one k-point, among the states within 0.1 eV of the edge.", "Coordinates of k are in the reciprocal axes of the conventional cell.", "The remaining notes are on the crystal's structure and ground state.", "In a crystal of molecules, the gap in r²SCAN+rVV10 was typically 35 to 45% narrower than by G₀W₀ in our tests."], "structure": {"cell": {"a": 8.524, "b": 6.852, "c": 9.196, "beta": 98.68}, "sites": [["C", "2e", 0.0058, 0.25, 0.2218], ["C", "2e", 0.0528, 0.25, 0.375], ["C", "2e", 0.2114, 0.25, 0.436], ["C", "2e", 0.274, 0.25, 0.1932], ["C", "2e", 0.326, 0.25, 0.3432], ["C", "2e", 0.613, 0.25, 0.7405], ["C", "2e", 0.6343, 0.25, 0.8923], ["C", "2e", 0.7445, 0.25, 0.6666], ["C", "2e", 0.7863, 0.25, 0.9751], ["C", "2e", 0.8928, 0.25, 0.7491], ["C", "4f", 0.2683, 0.5557, 0.7908], ["H", "2e", 0.0206, 0.25, 0.9651], ["H", "2e", 0.2454, 0.25, 0.5545], ["H", "2e", 0.3582, 0.25, 0.1154], ["H", "2e", 0.452, 0.25, 0.3846], ["H", "2e", 0.494, 0.25, 0.6792], ["H", "2e", 0.5321, 0.25, 0.9494], ["H", "2e", 0.7315, 0.25, 0.5478], ["H", "2e", 1.0019, 0.25, 0.7024], ["H", "2e", 0.9619, 0.25, 0.4458], ["H", "4f", 0.2255, 0.0819, 0.8316], ["H", "4f", 0.2499, 0.5472, 0.6704], ["H", "4f", 0.3968, 0.5591, 0.8265], ["B", "2e", 0.8184, 0.25, 0.1529], ["N", "2e", 0.1207, 0.25, 0.1346], ["N", "2e", 0.9082, 0.25, 0.8966]], "relaxed_in": "r²SCAN+rVV10", "starting_structure": "a measured one from the Crystallography Open Database"}, "values": {"electron_mass_mₑ": 2.7, "electron_masses_by_direction_mₑ": {"at 9° from [101]": 1.6, "along b": 3.2, "at 5° from [10−1]": 6.0}, "electron_density_of_states_mass_mₑ": 2.9, "effective_density_of_conduction_states_at_300_K_per_cm3": 1.2e+20, "conduction_bottom_at": "Γ", "distance_to_the_next_conduction_band_eV": 0.15, "hole_mass_mₑ": 3.0, "hole_masses_by_direction_mₑ": {"along b": 1.4, "along a": 4.3, "normal to the ab plane": 12}, "hole_density_of_states_mass_mₑ": 3.2, "effective_density_of_valence_states_at_300_K_per_cm3": 1.4e+20, "valence_top_at": "zone-boundary point k = (0.5, 0, −0.5)", "distance_to_the_next_valence_band_eV": 0.08}, "ground_state": {"method": "r²SCAN+rVV10", "program": "dft", "energy_above_hull_meV_per_atom": 222, "magnetic_order": "none"}, "notes_on_the_results": {"notes": ["The remaining notes are on the crystal's structure and ground state.", "Its volume ends 9% smaller than in the measured structure from which it began. The calculation leaves out thermal and zero-point expansion."]}, "run_times": {"this_property": ["r²SCAN+rVV10 single point with band energies, 5 runs (60 atoms, 24 k-points): from 15 s (bands at 32 k-points) to 62 s (bands at 320 k-points) on 16 vCPUs, summing to 2.8 min.", "BoltzTraP2, band interpolation and Boltzmann transport (60 atoms, 6 bands, 469 irreducible k-points): 3 s on 4 vCPUs (Intel Xeon).", "Together these used 44 vCPU-minutes."]}}